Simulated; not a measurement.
{"formula": "CaPd2Sn2", "space_group": "C2/m", "property": "orbital make-up of the electronic states", "method": {"name": "r²SCAN, with Löwdin's projections of the states", "program": "our DFT code", "known_error": "In our tests on 61 crystals, our DFT code and VASP agreed within 0.05 eV on a centre and 1 point on a share nine times in ten, but another choice of orbitals often changes a share by 10 to 60% of itself, and typically moves a centre by 0.1 eV, or by 0.3 for an early metal's d and 0.7 for a metal's p."}, "notes": ["Our DFT code projects the states on free atoms' orbitals, made orthogonal by Löwdin's method, and our own script averages over energy, so counts and shares are approximate.", "A shell's centre is the mean energy of the middle 80% of its filled states, over all its element's atoms, and its marks are the means around their 10% and 90% points. Its count includes its share of the bonds, so a formally empty shell has one too.", "Energies are from the Fermi level, and states are counted down to −12 eV, or −17 for Sn 5s and Sn 5p. A shell may have gaps between its marks, so its centre is a mean and needn't be a level. Weight in a distant band can pull a mark far out, and the centre too.", "Densities of states are of both spins, and are converged to about 5%, except beside narrow peaks and in dips. Those at the Fermi level are averaged over about 0.1 eV, so beside a steep edge they take in its tail.", "The rest of the states lies in shells that aren't named, such as most elements' outer s, or in no orbital, as between the atoms. Most metals' empty p shells aren't projected on, so their neighbours' counts and shares take in part of that weight.", "The empty d shell of Ca is projected on for the shares, and not for the counts.", "The d shell of Ca is wide enough to take in part of the neighbours' states, so its weight at the Fermi level can be too high.", "These states are calculated without spin–orbit coupling, which would split Sn 5p."], "caution": "The crystal's structure or ground state is in some doubt; see the notes after the results.", "structure": {"cell": {"a": 6.28, "b": 7.186, "c": 5.66, "beta": 116.5}, "sites": [["Ca", "2a", 0, 0, 0], ["Pd", "4h", 0, 0.202, 0.5], ["Sn", "4i", 0.392, 0, 0.7118]], "relaxed_in": "r²SCAN", "starting_structure": "a calculated one from the Alexandria database"}, "values": {"filled_shells": {"Pd 4d": {"electrons_per_atom": 9.4, "centre_eV": -3.26, "lower_mark_eV": -4.5, "upper_mark_eV": -2.0}, "Sn 5s": {"electrons_per_atom": 1.5, "centre_eV": -7.57, "lower_mark_eV": -9.4, "upper_mark_eV": -1.9}, "Sn 5p": {"electrons_per_atom": 3.0, "centre_eV": -2.93, "lower_mark_eV": -5.8, "upper_mark_eV": -0.5}}, "states_at_the_fermi_level_per_eV_per_atom": 0.32, "mean_states_per_eV_per_atom_in_ranges_from_the_fermi_level": {"−1.5 to 0 eV": 0.45, "−0.3 to 0 eV": 0.33, "0 to 0.3 eV": 0.33, "0 to 1.5 eV": 0.38}, "shares_at_the_fermi_level_percent": {"Sn 5p": 46, "Pd 4d": 21, "Ca 3d": 14, "Sn 5s": 7, "the rest": 12}, "states_at_the_fermi_level_per_eV_per_atom_of_its_element": {"Ca 3d": 0.23, "Pd 4d": 0.17, "Sn 5s": 0.054, "Sn 5p": 0.37}}, "ground_state": {"method": "r²SCAN", "program": "our DFT code", "energy_above_hull_meV_per_atom": 17, "magnetic_order": "none"}, "notes_on_the_results": {"notes": ["Within 1.5 eV of the Fermi level the density of states, per eV and atom and averaged over about 0.1 eV, is highest (0.59) at −0.75 eV. Within 1.5 eV of the Fermi level it is lowest (0.28) at −1.45 eV.", "The remaining notes are on the crystal's structure and ground state.", "Another structure of this formula, one from Alexandria in space group P4/nmm, lies 5 meV per atom below the crystal."]}, "run_times": {"this_property": ["Our DFT code, r²SCAN single point with density of states, 2 runs (5 atoms, 448 k-points, 2,925-point k-mesh for the density of states): 21 to 28 s each on 16 vCPUs.", "Of these, the runs added for the analysis of the shells (methods run: r²SCAN) used 5.6 vCPU-minutes.", "Of these, the runs added for the analysis of the Fermi level (methods run: r²SCAN) used 7.5 vCPU-minutes.", "A calculation may also rest on runs that weren't added for it."]}}